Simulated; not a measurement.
{"formula": "Fe2TiO4", "space_group": "Imma", "property": "the elastic constants, and the bulk, shear and Young's moduli", "method": {"name": "small strains, starting from the crystal as relaxed in RPBE", "program": "our DFT code", "run_in": "RPBE", "as_run": ["Our DFT code strained the relaxed crystal, in RPBE."], "in_general": "The cell is strained slightly along each independent direction, its atoms are relaxed, and the elastic constants are read from the stresses, in the ground state's own method and magnetic order. The moduli are Hill's means for a dense polycrystal at 0 K. They say how a perfect crystal gives at first, and nothing of when it yields or breaks. Our DFT code, VASP or ABINIT gives the forces and stresses, and our own scripts fit the constants to them. Outside our DFT code they also relax the atoms, and they correct VASP's stress for its cutoff.", "caveats": ["The ground state's runs didn't search the filling of the open d or f shell, so a state of lower energy, perhaps with a gap, may have been missed.", "The real crystal is a cubic inverse spinel, with Ti and Fe mixed on the octahedral sites. This is an ordered model of it, in Imma, whose a and b axes lie at 45° to the cube's."]}, "notes": ["Our DFT code strained the relaxed crystal, in RPBE."], "caution": "Some of these results are doubtful; see the notes after them.", "structure": {"cell": {"a": 5.939, "b": 6.065, "c": 8.701}, "sites": [["Fe", "4c", 0.25, 0.25, 0.25], ["Fe", "4e", 0, 0.25, 0.6358], ["Ti", "4a", 0, 0, 0], ["O", "8h", 0, 0.008, 0.2312], ["O", "8i", 0.2316, 0.25, 0.003]], "relaxed_in": "RPBE", "starting_structure": "a guess, made by putting its elements into the structure of NiFe2O4 from the Materials Project"}, "values": {"bulk_modulus_in_GPa": null, "shear_modulus_in_GPa": null, "Young's_modulus_in_GPa": null}, "notes_on_the_results": {"notes": ["Stiffness: no reliable result. A strained cell lies 1.2 meV per atom lower than it would if its stress were linear in the strain, so the stresses give no reliable elastic constants. That can happen where a strain lets an open shell's orbitals or spins settle into another state, or where the crystal is near an instability.", "A linear fit to the stresses all the same gives, in GPa, C₁₁ = 187, C₁₂ = 102, C₁₃ = 113, C₂₂ = 259, C₂₃ = 122, C₃₃ = 191, C₄₄ = 36.5, C₅₅ = 45.4, C₆₆ = 22.2 (atoms relaxed under strains of about 2%, x along a and y in the plane of a and b). Hill's mean of those gives a bulk modulus of 144 GPa and a shear modulus of 38.5 GPa. These numbers may be far off, and don't count as results."]}, "run_times": {"this_calculation": ["Our DFT code, RPBE relaxation in a fixed cell for the elastic constants, 7 runs (14 atoms, 12×12×12 k-mesh, spin-polarised): from 3.2 min (3 steps) to 18 min (5 steps) on 16 vCPUs, summing to 61 min."]}}